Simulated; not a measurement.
{"material": "Pnma PtGe(101) on P6₃/mmc Ta₂GaC(0001)", "family": "joints between two conductors", "design": {"substrate": "Ta2GaC", "film": "PtGe", "fit": 1}, "method": "One abrupt interface between two stoichiometric slabs in vacuum, at 0 K, with the film strained to the substrate. Indices are on the axes of each space group's standard setting. Each crystal was relaxed beforehand in r²SCAN+rVV10 in VASP. The learned potential PET-MAD ranked its faces and endings, and with D3 chose the arrangement, and but for magnetic metals and some other magnets set the film's thinning and inner displacements and each slab's far face, which DFT holds as they are. r²SCAN+rVV10 in our DFT code (PAW, 480 eV, dipole correction) relaxed up to 6 Å on each side of the interface, and the same atoms of each slab alone, for up to three pairs of endings. The values are those of the pair with the highest work of separation less the cost of its two cuts, which is the potential's less what the bare slabs gain in DFT.", "check_against_measurements": {"summary": "The works were compared with published values for 30 pairs. The 6 pairs of solid elements, whose values rest on estimated surface energies, were 0.27 J/m² off (root mean square), but the 24 of a metal on a carbide, nitride or boride, mostly measured as liquid drops and then raised by 28% (the median by which the solid metals' calculated surface energies exceed their liquids' measured surface tensions), were 1.3 J/m² too high on average, and their differences hardly beat predicting none (1.15 against 1.26 J/m²). The work functions of 41 faces, nearly all of elements, were 0.31 eV off, and 0.11 eV too low on average. Works between other compounds, and the distance, are unchecked. About a fifth of the library was added after this comparison: most of its magnets, ordered alloys and semimetals, every crystal of over 24 atoms, and those with Pr, Nd or a noble gas.", "properties": {"work of separation": {"bar": "missed, with an error in a change of 1.18 J/m², against a bar of 0.45 and 1.44 for predicting no change", "least_change_taken_as_resolved": "1.45 J/m²"}, "contact potential": {"bar": "missed, with an error in a change of 0.41 eV, against a bar of 0.30 and 0.82 for predicting no change", "least_change_taken_as_resolved": "0.45 eV"}}}, "warnings": ["Nothing tests how far the two crystals would react in time, or whether this interface could be grown. Other faces, endings or oxygen contents can give very different values."], "substrate": {"formula": "Ta2GaC", "space_group": "P6_3/mmc", "lattice_lengths_A": [3.097, 3.097, 13.534], "face": "(0001)", "cells_in_the_ending": 1, "outer_planes_before_relaxing": "Ta, C at 1.2 Å, Ta at 2.5 Å", "on_the_relaxed_bare_face": "each element's outermost atom lies at a depth of 0.0 Å for Ta, 1.2 Å for C and 4.6 Å for Ga", "bare_work_function_eV": 5.07}, "film": {"formula": "PtGe", "space_group": "Pnma", "lattice_lengths_A": [5.757, 3.713, 6.092], "face": "(101)", "cells_in_the_ending": 1, "outer_planes_before_relaxing": "Pt₂Ge, Ge at 0.9 Å, Ge at 1.7 Å, Pt₂Ge at 2.5 Å", "on_the_relaxed_bare_face": "each element's outermost atom lies at a depth of 0.0 Å for Ge and 0.3 Å for Pt", "note": "The lattice lengths are the unstrained crystal's, and the bare levels the strained film's.", "bare_work_function_eV": 4.99}, "fit": "3 cells of PtGe(101) on 11 of Ta₂GaC(0001), with [10-1] along [5-4-10], in 91.3 Å² and 160 atoms; the film is strained by +1.8% and −3.9% in the plane and +0.9% along its normal", "values": {"work_of_separation_J_per_m2": 4.31, "shortest_distance_across_A": 2.57, "contact_potential_eV": -0.08}, "standard_errors": {"work_of_separation_J_per_m2": 0.04, "contact_potential_eV": 0.02}, "definitions": {"work_of_separation_J_per_m2": "The energy to part the interface into two relaxed slabs, with the film still strained.", "shortest_distance_across_A": "The shortest distance between an atom of the substrate and one of the film.", "contact_potential_eV": "The film's work function less the substrate's, on the bare faces that join.", "standard_errors": "Rough allowances for tied endings, a field in a slab, charge in r²SCAN's bands or a semimetal's gap on the k-mesh. They aren't statistical, and leave out the method's own error."}, "search": ["the learned potential PET-MAD, with D3's dispersion, relaxed 64 placings of 4 pairs of endings, and has a work of separation of 4.33 J/m² for this one", "Ta₂GaC ends, before relaxing and in one cell of its face, in Ta, C at 1.2 Å, Ta at 2.5 Å", "PtGe ends, before relaxing and in one cell of its face, in Pt₂Ge, Ge at 0.9 Å, Ge at 1.7 Å, Pt₂Ge at 2.5 Å"], "other_endings": ["in the same DFT with PtGe ending in Ge, Pt₂Ge at 0.8 Å, Pt₂Ge at 2.5 Å, which ranks 0.03 J/m² behind: contact potential −0.03 eV and work of separation 4.24 J/m², with a bare work function of 5.04 eV for PtGe and Ge–Ta nearest across (its joined cell's furthest atom, of Pt, moved 1.78 Å; less sure, for a rearranged joined cell)", "another pair of endings ties with the first, in this ranking or in the potential's alone, so its values could have come first"], "bonding": "shortest distance across 2.57 Å (Pt–Ta, the film's atom first); contacts within 1.17 times their covalent radii and 0.7 Å of both atoms' shortest: Pt–Ta 18.6 per nm² at 2.57–3.26 Å, Ge–Ta 14.2 per nm² at 2.62–3.25 Å", "structure": {"cell_A": [[-1.548, 8.045, 0.0], [-10.838, -2.682, 0.0], [0.0, 0.0, 38.4]], "symbols": "Ga Ta C Ta Ga Ta C Ta Ga Ta C Ta Ga Ta C Ta Ga Ta C Ta Ga Ta C Ta Ga Ta C Ta Ga Ta C Ta Ga Ta C Ta Ga Ta C Ta Ga Ta C Ta Ga Ta C Ta Ga Ta C Ta Ga Ta C Ta Ga Ta C Ta Ga Ta C Ta Ga Ta C Ta Ga Ta C Ta Ga Ta C Ta Ga Ta C Ta Ga Ta C Ta Ga Ta C Ta Pt Pt Ge Ge Ge Ge Pt Pt Pt Pt Ge Ge Ge Ge Pt Pt Pt Pt Ge Ge Ge Ge Pt Pt Pt Pt Ge Ge Ge Ge Pt Pt Pt Pt Ge Ge Ge Ge Pt Pt Pt Pt Ge Ge Ge Ge Pt Pt Pt Pt Ge Ge Ge Ge Pt Pt Pt Pt Ge Ge Ge Ge Pt Pt Pt Pt Ge Ge Ge Ge Pt Pt", "substrate_atoms": 88, "positions_from_the_learned_potential_A": [[-9.29, 1.79, 6.85], [-7.74, 0.9, 8.98], [-9.29, 0.0, 10.21], [-9.29, 1.79, 11.47], [-7.74, 0.89, 13.62], [-9.26, 1.77, 15.73], [-9.29, -0.03, 17.0], [-7.81, 0.92, 18.25], [-10.84, 4.47, 6.85], [-9.29, 3.58, 8.98], [-10.84, 2.68, 10.21], [-10.84, 4.47, 11.47], [-9.29, 3.58, 13.62], [-10.83, 4.52, 15.74], [-10.83, 2.67, 16.85], [-9.33, 3.6, 18.09], [-6.19, 1.79, 6.85], [-4.64, 0.9, 8.98], [-6.19, 0.0, 10.21], [-6.19, 1.79, 11.47], [-4.64, 0.89, 13.62], [-6.18, 1.77, 15.8], [-6.19, 0.01, 17.11], [-4.62, 0.9, 18.37], [-7.74, 4.47, 6.85], [-6.19, 3.58, 8.98], [-7.74, 2.68, 10.21], [-7.74, 4.47, 11.47], [-6.19, 3.58, 13.62], [-7.72, 4.51, 15.77], [-7.75, 2.69, 16.96], [-6.27, 3.59, 18.28], [-7.74, -0.89, 6.85], [-7.74, 6.26, 8.98], [-9.29, 5.37, 10.21], [-7.74, -0.89, 11.47], [-7.74, 6.26, 13.62], [-7.72, -0.87, 15.79], [-9.3, 5.42, 17.0], [-7.77, 6.26, 18.29], [-3.09, 1.79, 6.85], [-1.55, 0.9, 8.98], [-3.09, 0.0, 10.21], [-3.1, 1.79, 11.47], [-1.55, 0.89, 13.62], [-3.12, 1.77, 15.82], [-3.08, 0.02, 17.1], [-1.5, 0.86, 18.34], [-4.64, 4.47, 6.85], [-3.1, 3.58, 8.98], [-4.64, 2.68, 10.21], [-4.64, 4.47, 11.47], [-3.1, 3.58, 13.62], [-4.68, 4.44, 15.79], [-4.69, 2.66, 17.09], [-3.09, 3.58, 18.21], [-4.64, -0.89, 6.85], [-4.64, 6.26, 8.98], [-6.19, 5.37, 10.21], [-4.64, -0.89, 11.47], [-4.64, 6.26, 13.62], [-4.64, -0.87, 15.83], [-6.18, 5.38, 17.06], [-4.55, 6.24, 18.22], [-10.84, -0.89, 6.85], [-9.29, -1.78, 8.98], [-10.84, -2.68, 10.21], [-10.84, -0.89, 11.47], [-9.29, -1.79, 13.62], [-10.85, -0.9, 15.78], [-10.83, -2.67, 17.0], [-9.32, -1.8, 18.36], [-1.55, 4.47, 6.85], [-10.84, 0.9, 8.98], [-1.55, 2.68, 10.21], [-1.55, 4.47, 11.47], [-10.84, 0.89, 13.62], [-1.57, 4.43, 15.71], [-1.56, 2.65, 17.02], [-10.85, 0.94, 18.12], [-3.09, 7.15, 6.85], [-1.55, 6.26, 8.98], [-3.09, 5.37, 10.21], [-3.1, 7.16, 11.47], [-1.55, 6.26, 13.62], [-3.11, 7.19, 15.77], [-3.09, 5.35, 16.92], [-1.52, 6.2, 18.1], [-5.43, 5.0, 31.24], [-6.5, 0.59, 31.22], [-6.86, 3.0, 31.55], [-7.63, 6.24, 30.73], [-4.64, 0.84, 29.7], [-5.33, 4.11, 29.0], [-5.77, 6.56, 28.79], [-6.78, 2.09, 28.76], [-4.62, 0.89, 27.18], [-7.18, 4.45, 27.17], [-6.08, -1.19, 27.06], [-6.77, 2.06, 26.3], [-5.33, 4.69, 25.48], [-4.48, -0.11, 24.73], [-4.94, 2.31, 24.62], [-7.47, 5.85, 24.66], [-5.3, 4.68, 22.97], [-6.39, 0.11, 22.99], [-6.77, 2.56, 22.84], [-7.59, 5.76, 22.2], [-4.44, 0.35, 21.25], [-4.99, 3.71, 20.57], [-5.85, 6.06, 20.44], [-6.44, 1.65, 20.51], [-1.82, 5.9, 31.24], [-2.89, 1.48, 31.22], [-3.25, 3.89, 31.55], [-4.02, 7.13, 30.73], [-1.03, 1.73, 29.7], [-1.72, 5.01, 29.0], [-2.16, 7.45, 28.79], [-3.17, 2.99, 28.76], [-1.01, 1.78, 27.18], [-3.57, 5.35, 27.17], [-2.47, -0.29, 27.06], [-3.16, 2.95, 26.3], [-1.72, 5.58, 25.48], [-0.88, 0.76, 24.78], [-1.32, 3.21, 24.63], [-3.86, 6.72, 24.62], [-1.66, 5.51, 22.94], [-2.75, 1.0, 23.05], [-3.13, 3.44, 22.84], [-3.91, 6.66, 22.09], [-0.81, 1.27, 21.17], [-1.44, 4.49, 20.25], [-2.07, 7.01, 20.49], [-2.94, 2.34, 20.52], [-9.05, 4.11, 31.24], [-10.12, -0.31, 31.22], [-10.48, 2.11, 31.55], [-11.25, 5.34, 30.73], [-8.25, -0.05, 29.7], [-8.95, 3.22, 29.0], [-9.38, 5.66, 28.79], [-10.39, 1.2, 28.76], [-8.23, -0.01, 27.18], [-10.8, 3.56, 27.17], [-9.7, -2.08, 27.06], [-10.39, 1.16, 26.3], [-8.94, 3.79, 25.48], [-8.09, -1.02, 24.72], [-8.54, 1.4, 24.61], [-11.11, 4.92, 24.67], [-8.95, 3.71, 23.01], [-10.06, -0.87, 23.1], [-10.36, 1.57, 22.79], [-11.08, 4.9, 22.12], [-7.78, -0.59, 20.57], [-8.74, 2.56, 20.44], [-9.22, 5.0, 20.46], [-10.03, 0.41, 20.55]], "relaxed_positions_A": [[-9.29, 1.79, 6.85], [-7.74, 0.9, 8.98], [-9.29, 0.0, 10.21], [-9.29, 1.79, 11.47], [-7.74, 0.89, 13.62], [-9.28, 1.76, 15.71], [-9.3, -0.03, 16.98], [-7.81, 0.88, 18.22], [-10.84, 4.47, 6.85], [-9.29, 3.58, 8.98], [-10.84, 2.68, 10.21], [-10.84, 4.47, 11.47], [-9.29, 3.58, 13.62], [-10.85, 4.5, 15.74], [-10.82, 2.69, 16.87], [-9.29, 3.59, 18.06], [-6.19, 1.79, 6.85], [-4.64, 0.9, 8.98], [-6.19, 0.0, 10.21], [-6.19, 1.79, 11.47], [-4.64, 0.89, 13.62], [-6.18, 1.76, 15.81], [-6.19, -0.02, 17.1], [-4.65, 0.91, 18.34], [-7.74, 4.47, 6.85], [-6.19, 3.58, 8.98], [-7.74, 2.68, 10.21], [-7.74, 4.47, 11.47], [-6.19, 3.58, 13.62], [-7.71, 4.49, 15.76], [-7.74, 2.66, 16.97], [-6.24, 3.61, 18.27], [-7.74, -0.89, 6.85], [-7.74, 6.26, 8.98], [-9.29, 5.37, 10.21], [-7.74, -0.89, 11.47], [-7.74, 6.26, 13.62], [-7.72, -0.88, 15.77], [-9.29, 5.4, 16.97], [-7.79, 6.21, 18.31], [-3.09, 1.79, 6.85], [-1.55, 0.9, 8.98], [-3.09, 0.0, 10.21], [-3.1, 1.79, 11.47], [-1.55, 0.89, 13.62], [-3.1, 1.76, 15.84], [-3.09, 0.0, 17.13], [-1.51, 0.86, 18.4], [-4.64, 4.47, 6.85], [-3.1, 3.58, 8.98], [-4.64, 2.68, 10.21], [-4.64, 4.47, 11.47], [-3.1, 3.58, 13.62], [-4.66, 4.45, 15.79], [-4.69, 2.67, 17.08], [-3.11, 3.57, 18.2], [-4.64, -0.89, 6.85], [-4.64, 6.26, 8.98], [-6.19, 5.37, 10.21], [-4.64, -0.89, 11.47], [-4.64, 6.26, 13.62], [-4.64, -0.88, 15.84], [-6.18, 5.39, 17.05], [-4.59, 6.24, 18.24], [-10.84, -0.89, 6.85], [-9.29, -1.78, 8.98], [-10.84, -2.68, 10.21], [-10.84, -0.89, 11.47], [-9.29, -1.79, 13.62], [-10.87, -0.92, 15.8], [-10.82, -2.67, 17.06], [-9.25, -1.77, 18.28], [-1.55, 4.47, 6.85], [-10.84, 0.9, 8.98], [-1.55, 2.68, 10.21], [-1.55, 4.47, 11.47], [-10.84, 0.89, 13.62], [-1.58, 4.46, 15.74], [-1.55, 2.66, 17.07], [-10.83, 0.96, 18.13], [-3.09, 7.15, 6.85], [-1.55, 6.26, 8.98], [-3.09, 5.37, 10.21], [-3.1, 7.16, 11.47], [-1.55, 6.26, 13.62], [-3.11, 7.18, 15.81], [-3.07, 5.36, 16.99], [-1.5, 6.22, 18.16], [-5.65, 4.79, 31.27], [-6.72, 0.37, 31.25], [-7.08, 2.78, 31.58], [-7.85, 6.02, 30.76], [-4.86, 0.62, 29.74], [-5.55, 3.9, 29.03], [-5.98, 6.34, 28.83], [-7.0, 1.88, 28.79], [-4.83, 0.67, 27.21], [-7.4, 4.24, 27.2], [-6.3, -1.4, 27.09], [-6.99, 1.84, 26.33], [-5.55, 4.47, 25.52], [-4.71, -0.33, 24.76], [-5.15, 2.08, 24.64], [-7.69, 5.63, 24.62], [-5.51, 4.49, 23.03], [-6.56, -0.06, 22.95], [-6.97, 2.38, 22.85], [-7.77, 5.56, 22.14], [-4.57, 0.21, 21.18], [-5.19, 3.52, 20.67], [-5.93, 5.88, 20.41], [-6.61, 1.46, 20.48], [-2.03, 5.68, 31.27], [-3.11, 1.27, 31.25], [-3.46, 3.68, 31.58], [-4.24, 6.91, 30.76], [-1.24, 1.52, 29.74], [-1.93, 4.79, 29.03], [-2.37, 7.23, 28.83], [-3.38, 2.77, 28.79], [-1.22, 1.57, 27.21], [-3.79, 5.13, 27.2], [-2.68, -0.51, 27.09], [-3.38, 2.73, 26.33], [-1.93, 5.36, 25.52], [-1.08, 0.54, 24.79], [-1.54, 2.96, 24.67], [-4.08, 6.52, 24.66], [-1.85, 5.32, 23.03], [-2.98, 0.87, 23.07], [-3.32, 3.3, 22.84], [-4.13, 6.48, 22.17], [-1.05, 1.04, 21.28], [-1.58, 4.36, 20.33], [-2.33, 6.77, 20.52], [-3.07, 2.24, 20.5], [-9.26, 3.89, 31.27], [-10.33, -0.52, 31.25], [-10.69, 1.89, 31.58], [-11.46, 5.13, 30.76], [-8.47, -0.27, 29.74], [-9.16, 3.0, 29.03], [-9.6, 5.45, 28.83], [-10.61, 0.98, 28.79], [-8.45, -0.22, 27.21], [-11.01, 3.34, 27.2], [-9.91, -2.3, 27.09], [-10.6, 0.95, 26.33], [-9.16, 3.58, 25.52], [-8.29, -1.23, 24.74], [-8.74, 1.16, 24.63], [-11.3, 4.72, 24.65], [-9.15, 3.51, 23.01], [-10.23, -1.01, 23.1], [-10.55, 1.41, 22.79], [-11.31, 4.71, 22.12], [-8.0, -0.7, 20.72], [-8.98, 2.38, 20.4], [-9.47, 4.87, 20.43], [-10.29, 0.19, 20.52]], "largest_force_eV_per_A": 0.072}, "run_times": ["structure search with the learned potential PET-MAD and D3 (160 atoms): 310 s on 16 vCPUs (AMD EPYC).", "r²SCAN+rVV10 relaxation of a slab in our DFT code, 5 runs (72 to 160 atoms): 90 to 1,120 s each on 16 vCPUs (AMD EPYC).", "r²SCAN+rVV10 single point of a slab in our DFT code, 2 runs (160 atoms): 197 to 250 s each on 60 vCPUs (AMD EPYC, Intel Xeon).", "r²SCAN+rVV10 single point of a slab in our DFT code, 3 runs (72 to 88 atoms): 50 to 134 s each on 16 vCPUs (AMD EPYC, Intel Xeon)."]}